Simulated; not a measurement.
{"formula": "Ba2GeS4", "space_group": "P2_1/m", "property": "Bader charges", "method": {"name": "r²SCAN+rVV10, with Bader's analysis of the density", "program": "our DFT code", "known_error": "In our tests on over 100 crystals, our DFT code's and VASP's mean charges of an element differed by 0.01 e in the median, and by about 0.3 e at most, in perchlorates, where our DFT code's match a calculation with all the electrons."}, "notes": ["A Bader charge is not an oxidation state: in a salt it's usually smaller, and in an alloy it also counts how the atoms share the space.", "Our own script averages the atoms' charges, and gives any maximum of the density on a bond between two like atoms of a non-metal or metalloid to those atoms.", "The remaining notes are on the crystal's structure and ground state.", "The gap in r²SCAN+rVV10 is typically 20 to 30% too narrow, by our tests."], "structure": {"cell": {"a": 6.7, "b": 6.789, "c": 8.904, "beta": 109.34}, "sites": [["Ba", "2e", 0.208, 0.25, 0.0417], ["Ba", "2e", 0.2944, 0.25, 0.5795], ["Ge", "2e", 0.7954, 0.25, 0.2143], ["S", "2e", 0.5838, 0.25, 0.3594], ["S", "2e", 0.6386, 0.25, 0.951], ["S", "4f", -0.008, 0.0061, 0.7241]], "relaxed_in": "r²SCAN+rVV10", "starting_structure": "a calculated one from the Open Quantum Materials Database"}, "values": {"mean_charges_e": {"Ba": 1.52, "Ge": 1.39, "S": -1.11}, "mean_basin_volumes_Å3": {"Ba": 26.7, "Ge": 12.2, "S": 31.3}}, "ground_state": {"method": "r²SCAN+rVV10", "program": "our DFT code", "energy_above_hull_meV_per_atom": 0, "magnetic_order": "none"}, "run_times": {"this_property": ["Our DFT code, r²SCAN+rVV10 single point with Bader charges (14 atoms, 96 k-points): 21 s on 16 vCPUs (AMD EPYC)."]}}